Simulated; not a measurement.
{"formula": "C6H6CdCl2N4", "space_group": "P2_1/c", "property": "band gap", "method": {"name": "HSE06, without phonons or spin–orbit coupling, but for the values that name the coupling", "program": "dft"}, "notes": ["HSE06's band edges were sought on its k-mesh, at points where the ground state's bands lie at or near their edges, and where its own levels pointed to a narrower gap. So a place that symmetry doesn't fix is usually taken from those bands, and is only rough.", "Coordinates of k are in the reciprocal axes of the conventional cell."], "values": {"band_gap_eV": 4.22, "gap_type": "direct", "valence_top_at": "near k = (0.49, 0, −0.35)", "conduction_bottom_at": "near k = (0.49, 0, −0.35)", "least_direct_gap_eV": 4.22, "band_gap_with_spin_orbit_eV": 4.22}, "structure": {"cell": {"a": 14.754, "b": 8.771, "c": 6.994, "beta": 97.07}, "sites": [["Cd", "4e", 0.2347, 0.1466, 0.0898], ["C", "4e", 0.0821, 0.6464, 0.4296], ["C", "4e", 0.0851, 0.6977, 0.9384], ["C", "4e", 0.2136, 0.7068, 0.5813], ["C", "4e", 0.3029, 0.6833, 0.6842], ["C", "4e", 0.4215, 0.5578, 0.8094], ["C", "4e", 0.4413, 0.7095, 0.8376], ["N", "4e", 0.1624, 0.5881, 0.5173], ["N", "4e", 0.1689, 0.6614, 0.0342], ["N", "4e", 0.3353, 0.5427, 0.7152], ["N", "4e", 0.3652, 0.7128, 0.258], ["H", "4e", 0.0274, 0.575, 0.3645], ["H", "4e", 0.0364, 0.6117, 0.8864], ["H", "4e", 0.1914, 0.5528, 0.0592], ["H", "4e", 0.3571, 0.5966, 0.257], ["H", "4e", 0.4631, 0.0405, 0.3508], ["H", "4e", 0.5011, 0.7327, 0.4063], ["Cl", "4e", 0.1301, 0.178, 0.373], ["Cl", "4e", 0.3345, 0.1417, 0.7807]], "relaxed_in": "r²SCAN+rVV10", "starting_structure": "a measured one from the Crystallography Open Database"}, "ground_state": {"method": "r²SCAN+rVV10", "program": "dft", "energy_above_hull_meV_per_atom": 156, "band_gap_eV": 3.46, "magnetic_order": "none"}, "notes_on_the_results": {"notes": ["The valence bands are as high at the zone-boundary point k = (0.5, 0, −0.5), to within 0.01 eV.", "The conduction bands are as low at a point near k = (0.3, 0, 0.27), to within 0.01 eV.", "Spin–orbit coupling doesn't change the gap in r²SCAN on this structure, and so is taken not to change HSE06's."], "on_the_method": {"known_error": "In our tests on ten ionic halides to which it gave 4 to 6 eV, HSE06 was 1.1 to 2.6 eV narrower than the measured band gap."}}, "run_times": {"this_property": ["HSE06 single point with band energies (76 atoms, 8 k-points, bands at 6 k-points): 43 s on 32 vCPUs (AMD EPYC).", "r²SCAN single point, 2 runs (76 atoms): 9 s (12 k-points) and 19 s (48 k-points) on 16 vCPUs (AMD EPYC).", "r²SCAN single point with band energies, 3 runs (76 atoms, 12 k-points): from 16 s (bands at 20 k-points) to 24 s (bands at 56 k-points) on 16 vCPUs (AMD EPYC), summing to 61 s.", "r²SCAN+SOC single point with band energies (76 atoms, 12 k-points, with a search for the band edges over many further k-points): 51 s on 16 vCPUs (AMD EPYC).", "Together these used 60 vCPU-minutes.", "Of these, the runs added for a study of the band edges with spin–orbit coupling (methods run: r²SCAN, r²SCAN+SOC) used 37 vCPU-minutes.", "A calculation may also rest on runs that weren't added for it."]}}